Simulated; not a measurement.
{"formula": "FeSi", "space_group": "P2_13", "property": "the electronic and static permittivities, Born charges and optical vibrations at Γ", "method": {"name": "the dielectric response, starting from the crystal as relaxed in r²SCANh", "program": "our DFT code", "as_run": ["A magnet's response isn't set up here in r²SCANh, and r²SCAN gave no gap of 0.3 eV or more, so the crystal was relaxed again in PBEsol+U, with a U of 3.5 eV on Fe. Its cell is then 1.7% larger, and its gap on the k-mesh is 0.13 eV."], "in_general": "Perturbation theory gives the electronic permittivity and, except in most magnets, the Born charges. Where it can't take the ground state's functional, another stands in. Harmonic vibrations give the ions' part. Against measurements, r²SCAN's electronic permittivity was typically 5% off (HSE06's 2%), at worst 31% high or 66% low, and the top frequency 3%. Across 120 crystals, r²SCAN's static permittivity was typically 4% off below 20, and 21% above. Our DFT code gives the electrons' response and force constants. A repeat uses VASP. Our own scripts take slopes where runs give only forces or Berry phases, impose symmetry and sum rules, find the modes, and apply Gonze and Lee's formulas.", "caveats": ["In our tests on other crystals, without a U, PBEsol's electronic permittivity was typically 10% above measurement, and more at narrow gaps.", "In our tests r²SCAN's ε∞ was 7% above measurement in GaAs, but 29% in Cu₂O, whose band edge has d states."]}, "caution": "Some of these results are doubtful; see the notes after them.", "structure": {"cell": {"a": 4.464}, "sites": [["Fe", "4a", 0.1103, 0.1103, 0.1103], ["Si", "4a", 0.4042, 0.4042, 0.4042]], "relaxed_in": "r²SCANh", "starting_structure": "a calculated one from the Materials Project"}, "values": {"electronic_permittivity": null, "static_permittivity": null, "refractive_index": null, "birefringence": null, "lowest_optical_vibration_at_Γ_in_cm⁻¹": null, "highest_vibration_at_Γ_without_the_longitudinal_shift_in_cm⁻¹": null, "highest_vibration_at_Γ_with_the_longitudinal_shift_in_cm⁻¹": null}, "notes_on_the_results": {"notes": ["A magnet's response isn't set up here in r²SCANh, and r²SCAN gave no gap of 0.3 eV or more, so the crystal was relaxed again in PBEsol+U, with a U of 3.5 eV on Fe. Its cell is then 1.7% larger, and its gap on the k-mesh is 0.13 eV. In our tests on other crystals, without a U, PBEsol's electronic permittivity was typically 10% above measurement, and more at narrow gaps.", "This tool's values are printed only as calculated, and are too unsure to count as results. In PBEsol+U the least direct gap is only 0.17 eV, which is under the limit that we set for relying on the response to a field.", "Our DFT code calculated the response to a field and the vibrations at Γ by perturbation theory in PBEsol+U, for the relaxed crystal, in its magnetic order and averaged over that order's domains. The k-mesh may be coarse for the vibrations. It wasn't refined further, since a small error in their forces would change the static permittivity by under 4%.", "Electronic permittivity ε∞, with the ions held: 58.75. Well below the gap and above the vibrations, the mean gives a refractive index of 7.665. In PBEsol+U, whose gaps are usually too narrow, the least direct gap is only 0.17 eV, so the index and the figures that follow from it may be too large. In our tests r²SCAN's ε∞ was 7% above measurement in GaAs, but 29% in Cu₂O, whose band edge has d states.", "Born charges in e, as means over directions: Fe −4.14 (principal values −4.45, −4.45 and −3.54), Si +4.14.", "Static permittivity, with the ions free and the cell held: 79.0. Of the 20.3 that the ions add to the mean, 12.9 comes from the vibration at 307 cm⁻¹ (kinetic energy 54% Si and 46% Fe), 3.82 from that at 222 cm⁻¹ (60% Fe and 40% Si) and 3.12 from that at 428 cm⁻¹ (78% Si and 22% Fe). The polar vibrations' mean frequency, weighted by what each adds and taken over inverse squares, is 292 cm⁻¹.", "Optical vibrations at Γ, without the longitudinal shift, in cm⁻¹: 200 (×2), 222* (×3), 224, 242* (×3), 304 (×2), 307* (×3), 334* (×3), 376, 428* (×3). Those marked * are infrared-active. The lowest one's kinetic energy is 64% Fe and 36% Si, and the highest one's 78% Si and 22% Fe. With the field that a long polar wave brings, the highest frequency in any direction is 443 cm⁻¹."], "on_the_method": {"caveats": ["This tool's values are printed only as calculated, and are too unsure to count as results.", "Our DFT code calculated the response to a field and the vibrations at Γ by perturbation theory in PBEsol+U, for the relaxed crystal, in its magnetic order and averaged over that order's domains. The k-mesh may be coarse for the vibrations. It wasn't refined further, since a small error in their forces would change the static permittivity by under 4%.", "In PBEsol+U, whose gaps are usually too narrow, the least direct gap is only 0.17 eV, so the index and the figures that follow from it may be too large."]}}, "run_times": {"this_calculation": ["Our DFT code, r²SCAN single point (16 atoms, 48 k-points, spin-polarised): 34 s on 4 vCPUs (AMD EPYC).", "Our DFT code, r²SCAN single point (16 atoms, 504 k-points, spin-polarised): 75 s on 16 vCPUs (Intel Xeon).", "Our DFT code, r²SCAN relaxation (16 atoms, 216 k-points, spin-polarised, 6 steps): 4.6 min on 16 vCPUs (Intel Xeon).", "Our DFT code, r²SCAN+U single point, 16 runs (16 atoms, spin-polarised): from 16 s (24 k-points, light settings) to 70 s (48 k-points) on 4 vCPUs (AMD EPYC), summing to 11 min.", "Our DFT code, r²SCAN+U single point, 2 runs (16 atoms, spin-polarised): 1.9 min (192 k-points) and 3.6 min (486 k-points) on 16 vCPUs (Intel Xeon).", "Our DFT code, r²SCAN+U search for the lowest filling of the orbitals, 2 runs (16 atoms, 18 k-points, spin-polarised, light settings): 24 to 59 s each on 4 vCPUs (AMD EPYC).", "Our DFT code, r²SCAN+U relaxation (16 atoms, 100 k-points, spin-polarised, 10 steps): 6.2 min on 16 vCPUs (Intel Xeon).", "Our DFT code, PBEsol+U single point, 16 runs (16 atoms, spin-polarised): from 8 s (24 k-points, light settings) to 75 s (48 k-points) on 4 vCPUs, summing to 9.4 min.", "Our DFT code, PBEsol+U single point (16 atoms, 192 k-points, spin-polarised): 76 s on 16 vCPUs (Intel Xeon).", "Our DFT code, PBEsol+U search for the lowest filling of the orbitals, 2 runs (16 atoms, 18 k-points, spin-polarised, light settings): 21 to 53 s each on 4 vCPUs (Intel Xeon).", "Our DFT code, PBEsol+U relaxation (16 atoms, 100 k-points, spin-polarised, 5 steps): 70 s on 16 vCPUs (AMD EPYC).", "Our DFT code, PBEsol+U single point with band energies, 3 runs (16 atoms, 192 k-points, spin-polarised): from 19 s (bands at 40 k-points) to 41 s (bands at 196 k-points) on 16 vCPUs (AMD EPYC), summing to 87 s.", "Our DFT code, PBEsol+U DFPT Γ-point phonons, permittivity and Born charges with their ground state (16 atoms, 192 k-points, spin-polarised): 1.8 h on 32 vCPUs (Intel Xeon).", "Together these used 65 vCPU-hours."]}}